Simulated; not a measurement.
{"film": "CoAl", "face": "CoAl(110)", "precursor": "Co(Me-amd)2", "co_reactants": ["Al(CH3)3"], "abbreviations": {"HMe-amd": "N,N'-dimethylacetamidine, C4H10N2", "Me-amd": "N,N'-dimethylacetamidinate, C4H9N2"}, "about": "A calculated cycle of thermal atomic layer deposition (ALD), in growth on one face of the film itself, so it says nothing of nucleation on another material. Its values are calculated, and use a measurement only where they say so. The precursor and the process may never have been tried, and volatility wasn't calculated. * marks an adsorbed species, (g) a gas and (s) a solid. Formulas show which atoms are joined, and no multiple bonds.", "caveat": "In rev-vdW-DF2's tests of this slab with Cl, CO and an adatom, a finer k-mesh than the energies' moved an energy of adsorption by up to 0.02 eV (0.8%), a wider cell (where the site was the same) by 0.006 eV (0.3%), and more held layers by 0.04 eV (1.9%), where the percentages are of those energies' mean size. The clean slab has no moment in rev-vdW-DF2, but r²SCAN+rVV10 has a magnetic state that is 41 meV an atom lower, which isn't used.", "series": ["Thermal ALD on CoAl(110) with Al(CH3)3, in which the metal's precursor changes", "Thermal ALD on CoAl(110) from Co(Me-amd)2, in which the co-reactant changes", "Thermal ALD from Co(Me-amd)2 and Al(CH3)3, in which the film or its face changes"], "conditions": "Co(Me-amd)2 at 10 Pa for 2 s, then Al(CH3)3 at 100 Pa for 10 s, each followed by 5 s in vacuum. Single Al(CH3)3 units are in equilibrium with larger molecules, which are taken to land as such units with no barrier.", "method": {"slab": "The slab was cut from the crystal at rev-vdW-DF2's lattice (a = 2.839 Å), and is 6.2 Å thick, with its lowest 50% of atoms held and Al and Co outermost. It's the face that NiAl and RhAl have lowest in rev-vdW-DF2, and its surface energy is 5% above that of CoAl's own lowest, (210), at the middle of the film's range of chemical potentials.", "dft": "Plane-wave PAW DFT in our DFT code. Each adsorbed fragment and each step was calculated alone on a slab about 11 to 14 Å wide. Learned potentials proposed poses and paths, and rev-vdW-DF2 gave the structures and the adsorbates' harmonic vibrations. r²SCAN+rVV10, optB88-vdW and RPBE are single points on those. optB88-vdW is close kin to rev-vdW-DF2, so their agreement shows little. RPBE has no dispersion, and can leave a molecule unbound on those structures, which acts as a false barrier to its landing, so its kinetics means little for bulky precursors. r²SCAN+rVV10 would make this slab a magnet, so for states with a moment it ran without spin, and rev-vdW-DF2's change with spin was added. ", "network": "The steps were listed by rule: the loss of each ligand, the scissions of small fragments, chosen transfers of H and of ligands, and the ways to volatile products. A step outside that list may be faster. A metal complex or silane that any of our cycles doses is taken only in the pose in which it lands, even where a step makes it on the face. Some have a form that is lower by 0.2 to about 2 eV, so such a step can be far too slow. A larger ligand breaks down only by the one or two routes that a rough search with the learned potential PET-MAD found easiest, and takes H in one order. That choice matters: for one Ru precursor, adding other cycles' carbon fragments cut the growth 7 to 600 times, and the precursor's own deposition thousands of times. The co-reactant by itself runs on all this cycle's steps, which depend on the precursor's ligands, so its own deposit, and whether growth counts as self-limited, can differ greatly between cycles on one face.", "rates": "Harmonic transition-state theory, on the adsorbates' own modes less a saddle's lowest, with those under 50 cm⁻¹ raised to that, and ideal gases with their full entropy. There's no tunnelling, and equivalent paths count once. Diffusion and a molecule's landing in its adsorbed state are assumed to have no barrier. An atom joins or leaves a solid, with no barrier, as a bare adatom. On a flat face a lone one usually lies well above the solid, so the last ligand may leave more easily at a real step or island. A metal atom can also do so with one of the face's O, as at a kink, and in a further run with one halogen. Either can give etching, which may or may not be real. Where DFT's layers of a compound film's own elements, or of Al or Zn, gather into islands, atoms also pass straight between those and the solids, which can speed etching as well as growth, though a step's values are a lone adatom's. Other atoms first have to leave theirs.", "simulation": "Our own mean-field rate equations, with 15 sites a nm² and nothing fitted to measurements, ran from the clean face for up to 100 cycles. Residues can go on building up for thousands, so even a growth that isn't marked as still changing may later fall, or stop. By-products never return, one with a metal, Si or B but no C or H leaves no faster than its vapour pressure in that functional allows (where it isn't also a reactant, and the calculated solids and 100 Pa of O2 can make it up; RPBE's is often many powers of ten above the others', and can give false etching), and the face keeps its structure. In a cycle, residues stay on top and block the face, and a solid that their chemical potentials favour is only noted. The precursor was also run by itself, on the steps that all its cycles on this face share, and once more with its metal's carbides, nitrides, oxides and phosphides free to grow and one atomic layer of the film within reach. Any carbon of its own can also become graphite, with no barrier, in a third such run, and in no other. In those three its own O, and its N except on a nitride, are crowded as its other fragments are. No other solid has a surface of its own, so the model can miss the growth of an oxide that ends a real window. The cycles ended sooner only where they repeated exactly, or were very slow to integrate. Any others are marked as still changing if their deposit varied by over 5% plus 0.005 atoms a nm² in the last 30, unless they swing. A swing's mean can depend on the time steps. The metal and each calculated compound of the film's two elements can grow, with no barrier to nucleation or to mixing, though a bare metal atom reaches a compound only through its pure solid, and one atomic layer of the earlier film can react in each cycle, or in the whole of a reactant's run by itself. Many windows rest on that depth. Bare foreign adatoms that are under 1e-20 a site name no solid, unless the face also holds islands of them, or bare carbon chains.", "crowding": "A fragment's binding weakens as in DFT's layers of it, or of one with the same two or more atoms other than H, and steeply beyond the densest, which a small cell can make too sharp for a large ligand. Any other, and NH3, is raised by the layer's spreading pressure times its van der Waals footprint, and if it's volatile by at most its binding. Any attraction in DFT's layers is left out, unless single atoms gather into islands. A gas with a calculated vapour pressure counts as volatile above 1e-4 Pa, a sharp switch that can itself start or stop the growth. Only this cycle's own layers lend their curves, so another cycle on this face may crowd the same fragment differently. A molecule that may lie on top of the layer takes almost no room, so one that evaporates slowly can pile up past a layer. A metal complex's saddle is raised as its reactants are, and any other by the mean of its two sides. There are no hydrogen bonds between unlike species, so NH3 and H2O are hindered too much. In 5678 of our rev-vdW-DF2 calculations of a fragment or a saddle in a layer of another, made after this rule was chosen, the mean rise was 0.52 eV, and 0.80 eV by this rule, whose mean error was 0.50 eV (77% of the rises' mean size). 40% of those layers were of O, CO, Cl or F, and 75% on pure metals. A full layer can jam, since a step's products need their whole size in it, which can give a false lack of growth. Growth can be very sensitive to those sizes: making one residue 7% smaller cut one cycle's a hundredfold, and giving fragments that differ only in H their own sizes, in place of one, moved some onsets by over 200 K, in several functionals alike. The model also assumes that H crowds only H, that bare metal atoms crowd only each other, that a co-reactant's own O, N, halogen, Si, B, Al or Zn species crowd only each other (but for O beside a halide or oxide precursor), and that all the rest crowd each other. In DFT's layers those groups do crowd each other. The assumption stands in for a real layer's defects and for reactions on top of it, so the groups' amounts can add up to more than a real face holds. One further run has a single group. Where a layer was calculated in two cells, and its lone fragment binds more strongly in the wider one than in the narrower, that gain is left out, as is any smaller repulsion."}, "checks_against_measurements": ["This model missed our pass mark against published processes (70% of each outcome right, and temperatures within 50 K, better than guessing their median and 75% in order). So did an earlier version, whose cases guided its changes. It ran at its own doses, on flat faces, and is fitted to no case, but wasn't built blind to any. Growth counted, self-limited or not, at any temperature that the paper tried, unless one foreign solid stayed favoured. The figures are rev-vdW-DF2's. Its new cases are too few for a pass. Of 6 processes that grew the metal, it grew it in 3, but all of those are just old cases with one more dose. In 6 that grew an oxide or a nitride, it grew no metal, but nothing else either. For 7 precursors, its temperatures of decomposition were a mean 219 K from the published ones (42% of the absolute temperature; +162 K with its sign), or 120 K (23%; +40 K) if their carbon can become graphite, against 85 K for guessing their median. Many of the published ones are only upper bounds, and one is disputed. On the old cases, which are no test of the changes, it grew the metal in 19 of the 24 that did (RPBE in 4, and rev-vdW-DF2 in 2 if every adsorbate crowds every other), and wrongly in 3 of the 11 that didn't. It was off by 78 K (16%; +58 K) in 18 lowest reported temperatures of growth, against 47 K for guessing, and by 267 K (50%; +255 K) in 8 of decomposition, or 126 K (24%; +37 K) with graphite, against 86 K. Temperatures outside 50 to 650 °C count as those ends, and without graphite 9 of the 15 precursors didn't decompose below 650 °C. Most of the processes that grew the metal burn the ligands of Ru, Rh or Ir, and none confirms the model's growth from a chloride, or of a silicide or an aluminide.", "Against the tabulated enthalpies of 26 whole reactions of 12 precursors (halides, carbonyls and RuO₄), for each molecule of precursor, the mean absolute error was 1.57 eV (47% of the mean size) in rev-vdW-DF2, 1.59 (47%) in r²SCAN+rVV10, 1.94 (57%) in optB88-vdW and 1.76 (52%) in RPBE. Every one was too far uphill in every method, so the methods' spread doesn't show this error. VASP repeated three of them in all but RPBE, and was a further 0.05 to 0.36 eV uphill (2% to 13% of the error). In rev-vdW-DF2, 93 differences between them of over 0.3 eV (5.1 on average) were 15% off, and 95% had the right sign. So rev-vdW-DF2 missed our pass mark (0.5 eV and 15%). For 3 that burn two precursors' ligands, the mean absolute error was 5.53 eV (8.9% of the mean size) in rev-vdW-DF2, 4.46 (7.1%) in r²SCAN+rVV10, 5.67 (9.1%) in optB88-vdW and 4.88 (7.8%) in RPBE. So rev-vdW-DF2 missed our pass mark (the same).", "Against 15 barriers of small molecules on Ru, Rh, Ir and NiAl, derived from measurements (three are those of functionals that match molecular beams, one of them RPBE), the mean absolute error was 0.41 eV (46% of the mean size) in rev-vdW-DF2, 0.50 (55%) in r²SCAN+rVV10, 0.35 (39%) in optB88-vdW and 0.16 (18%) in RPBE. On average rev-vdW-DF2 put the 7 from the gas 0.56 eV (77%) too low, the 5 splittings on the surface 0.29 eV (31%) too low and the 3 recombinations 0.28 eV (22%) too high. In rev-vdW-DF2, 29 differences between them of over 0.2 eV (0.87 on average) were 58% off, and 86% had the right sign. So rev-vdW-DF2 missed our pass mark (0.2 eV and 25%, with differences under 50% off and 85% right in sign). RPBE met it. Trends between faces are barely tested. No measured case had a halogen, a precursor or a large ligand, or was on Mo or a silicide.", "Against 9 binding energies of H, O and small molecules on Ru, Rh and Ir, derived from measurements, the mean absolute error was 0.33 eV (29% of the mean size) in rev-vdW-DF2, 0.49 (43%) in r²SCAN+rVV10, 0.33 (29%) in optB88-vdW and 0.29 (25%) in RPBE. In rev-vdW-DF2, all of them were too strong. RPBE's error is mostly that of NH₃ and two alkanes, which it binds too weakly or not at all. In rev-vdW-DF2, 7 differences between them of over 0.2 eV (0.61 on average) were 25% off, and 100% had the right sign. So rev-vdW-DF2 missed our pass mark (0.2 eV and 25%, with differences under 50% off and 85% right in sign). Trends between faces are barely tested. No measured case had a halogen, a precursor or a large ligand, or was on Mo or a compound."], "this_network": {"fragments": 56, "steps": {"with a saddle": 84, "with no saddle on their lowest proposed path": 1, "with an estimated top": 2}, "layers": 15}, "how_steps_are_given": "Each functional's list is the reaction energy and the barrier (electronic, in eV), and log10 of the rate constant per second at 200, 300 and 400 °C. All are for the bare face, and count from reactants that lie apart, so crowding changes them. A rate is the constant times each reactant's coverage, and a landing's is for one site at its dose's pressure. The bonds and the prefactor are rev-vdW-DF2's, and the prefactor goes with the electronic barrier at 300 °C. The lists of fastest steps rank only scissions, chosen transfers and desorption, and not additions or most other reverse steps, which may be faster.", "cycle": {"simulation": "rev-vdW-DF2's at 400 °C", "outcome": "the cycles deposit an excess of the co-reactant's metal, with solid C favoured; the co-reactant by itself, from the clean face, goes on depositing its own metal", "route": "A closed route for one unit of film, which doesn't run at any useful rate. It's pieced together from the commonest steps in any of that simulation's cycles, with a preference for taking up a co-reactant and for ordinary by-products.", "net": {"reaction": "Co(Me-amd)2(g) + Al(CH3)3(g) → CoAl(s) + 2 CH3CN(g) + 5/2 C2H4(g) + 2 HCN(g) + 9/2 H2(g)", "electronic energy, and free energy at 200, 300 and 400 °C with each gas at 1 bar, in eV": {"rev-vdW-DF2": [5.25, -1.5, -2.66, -3.81], "r²SCAN+rVV10": [6.29, -0.47, -1.62, -2.78], "optB88-vdW": [5.17, -1.59, -2.74, -3.9], "RPBE": [3.97, -2.78, -3.94, -5.09]}, "agreement": "The functionals agree on the sign at 300 °C, where they differ by up to 2.32 eV, or 85% of its mean size.", "by_other_methods": {"about": "Enthalpy at 298 K, partly from measurement. The gases and the solid's free atoms are in each method, in Gaussians, with rev-vdW-DF2's vibrations. The atoms condense by their elements' measured enthalpies of sublimation (CRC Handbook, 2000), and a compound forms from its elements in rev-vdW-DF2. It has no spin–orbit coupling, whose lowering of a heavy atom would put deposition further downhill. No rate or simulation uses it. Against the tabulated enthalpies of 12 reductions of gaseous halides and oxides by H₂, the mean absolute error was 0.46 eV (20% of the mean size) in ωB97M-V, 0.55 (23%) in ωB97M(2) and 0.35 (15%) in CCSD(T). So ωB97M-V missed our pass mark (0.5 eV and 15%). On the 26 reactions by which the slabs' methods were checked, the mean absolute error was 0.72 eV (21% of the mean size) in ωB97M-V, 0.85 (25%) in ωB97M(2) and 0.32 (9.4%) in CCSD(T). On the 3 that burn ligands, the mean absolute error was 1.68 eV (2.7% of the mean size) in ωB97M-V, 1.68 (2.7%) in ωB97M(2) and 0.32 (2.1%) in CCSD(T) (on the 1 that gave a value). No scored case had Rh or Ir. The double hybrid ωB97M(2) can break down on Ni and Co complexes: it gives 4.0 eV for Ni(CO)4 → Ni + 4 CO, over twice CCSD(T)'s 1.9. No scored case had Co.", "enthalpy_at_25_°C_eV": {"ωB97M-V": 4.04, "ωB97M(2)": 3.92}}}, "doses": [{"dose": "Co(Me-amd)2", "sum": "Co(Me-amd)2(g) + 4/3 Al* → CoAl(s) + 1/3 Al(CH3)* + 2 CH3CN(g) + 2 HCN(g) + 9/2 H2(g) + 5/6 C2*", "steps": [{"step": "Co(Me-amd)2(g) → Co(Me-amd)2*", "rev-vdW-DF2": [-3.69, 0.0, 3.7, 3.7, 3.7], "r²SCAN+rVV10": [-3.92, 0.0, 3.7, 3.7, 3.7], "optB88-vdW": [-3.6, 0.0, 3.7, 3.7, 3.7], "RPBE": [-0.7, 0.0, -0.9, -2.0, -2.7]}, {"step": "Co(Me-amd)2* → Co(Me-amd)* + Me-amd*", "note": "Its top is the highest of several saddles.", "rev-vdW-DF2": [-0.09, 0.42, 8.3, 9.1, 9.6], "r²SCAN+rVV10": [0.03, 0.54, 7.0, 8.0, 8.7], "optB88-vdW": [-0.13, 0.43, 8.2, 9.0, 9.5], "RPBE": [0.21, 10.6, 11.0, 11.2], "bonds_at_the_saddle": "Co–N 2.01 Å", "log10_prefactor": 12.8}, {"step": "Co(Me-amd)* → Co* + Me-amd*", "rev-vdW-DF2": [-0.27, 0.22, 10.6, 11.0, 11.3], "r²SCAN+rVV10": [7.8, 8.7, 9.4], "optB88-vdW": [-0.23, 0.18, 11.0, 11.4, 11.6], "RPBE": [-0.38, 0.13, 11.5, 11.8, 12.0], "bonds_at_the_saddle": "Co–N 2.44 Å", "log10_prefactor": 12.9}, {"step": "Me-amd* → CH3NC(CH3)NCH2* + H*", "times": "2", "rev-vdW-DF2": [-0.44, 0.37, 9.0, 9.5, 9.8], "r²SCAN+rVV10": [-0.49, 0.33, 9.5, 9.9, 10.1], "optB88-vdW": [-0.35, 7.9, 8.6, 9.0], "RPBE": [0.06, 0.78, 4.7, 5.9, 6.8], "bonds_at_the_saddle": "C–H 1.47 Å", "log10_prefactor": 12.8}, {"step": "CH3NC(CH3)NCH2* → CH3NC(CH3)NCH* + H*", "times": "2", "rev-vdW-DF2": [-0.37, 0.24, 13.0, 13.1, 13.1], "r²SCAN+rVV10": [-0.44, 0.19, 13.0, 13.1, 13.1], "optB88-vdW": [-0.35, 12.6, 13.0, 13.1], "RPBE": [-0.67, 0.0, 13.0, 13.1, 13.1], "bonds_at_the_saddle": "C–H 1.55 Å", "log10_prefactor": 15.2}, {"step": "CH3NC(CH3)NCH* → CH2NC(CH3)NCH* + H*", "times": "2", "rev-vdW-DF2": [-0.18, 0.72, 5.8, 6.9, 7.7], "r²SCAN+rVV10": [-0.35, 0.6, 7.1, 8.0, 8.6], "optB88-vdW": [-0.03, 0.88, 4.2, 5.5, 6.5], "RPBE": [0.22, 1.09, 1.9, 3.7, 4.9], "bonds_at_the_saddle": "C–H 1.52 Å", "log10_prefactor": 13.3}, {"step": "CH2NC(CH3)NCH* → CHNC(CH3)NCH* + H*", "times": "2", "rev-vdW-DF2": [-0.34, 11.4, 11.7, 12.0], "r²SCAN+rVV10": [-0.43, 0.22, 12.2, 12.4, 12.5], "optB88-vdW": [-0.22, 0.41, 10.1, 10.6, 11.0], "RPBE": [-0.27, 0.36, 10.6, 11.1, 11.4], "bonds_at_the_saddle": "C–H 1.61 Å", "log10_prefactor": 14.2}, {"step": "CHNC(CH3)NCH* → CHNC(CH3)NC* + H*", "times": "2", "rev-vdW-DF2": [-0.46, 0.33, 10.8, 11.2, 11.5], "r²SCAN+rVV10": [-0.47, 0.39, 10.1, 10.6, 11.0], "optB88-vdW": [-0.45, 0.33, 10.8, 11.2, 11.5], "RPBE": [-0.74, 0.18, 12.3, 12.5, 12.6], "bonds_at_the_saddle": "C–H 1.50 Å", "log10_prefactor": 14.1}, {"step": "CHNC(CH3)NC* → CH3C(N)NC* + CH*", "times": "2", "rev-vdW-DF2": [-0.6, 0.96, 2.9, 4.6, 5.8], "r²SCAN+rVV10": [-0.65, 2.3, 4.1, 5.4], "optB88-vdW": [-0.59, 0.95, 3.1, 4.7, 5.9], "RPBE": [-0.55, 1.14, 1.0, 3.0, 4.4], "bonds_at_the_saddle": "N–C 1.95 Å", "log10_prefactor": 13.1}, {"step": "CH3C(N)NC* → CH3CN* + CN*", "times": "2", "rev-vdW-DF2": [-0.36, 0.85, 4.0, 5.6, 6.7], "r²SCAN+rVV10": [0.77, 4.9, 6.3, 7.3], "optB88-vdW": [-0.38, 0.78, 4.7, 6.2, 7.2], "RPBE": [-0.17, 1.03, 2.1, 4.0, 5.3], "bonds_at_the_saddle": "N–C 1.92 Å", "log10_prefactor": 13.0}, {"step": "CH3CN* → CH3CN(g)", "times": "2", "rev-vdW-DF2": [2.17, 2.17, -5.2, -1.4, 1.4], "r²SCAN+rVV10": [2.52, 2.52, -9.0, -4.4, -1.3], "optB88-vdW": [2.06, 2.06, -4.2, -0.5, 2.1], "RPBE": [1.17, 1.17, 5.4, 7.4, 8.8], "log10_prefactor": 17.7}, {"step": "CH* → C* + H*", "times": "5/3", "rev-vdW-DF2": [-0.14, 0.9, 4.3, 5.9, 6.9], "r²SCAN+rVV10": [-0.25, 0.85, 4.9, 6.3, 7.3], "optB88-vdW": [-0.1, 0.95, 3.8, 5.4, 6.6], "RPBE": [1.14, 1.8, 3.8, 5.2], "bonds_at_the_saddle": "C–H 1.53 Å", "log10_prefactor": 13.8}, {"step": "CN* + H* → HCN*", "times": "2", "rev-vdW-DF2": [0.03, 1.0, 2.5, 4.3, 5.7], "r²SCAN+rVV10": [0.03, 1.07, 1.7, 3.7, 5.1], "optB88-vdW": [0.02, 1.03, 2.2, 4.1, 5.4], "RPBE": [0.99, 2.5, 4.4, 5.7], "bonds_at_the_saddle": "C–H 1.41 Å", "log10_prefactor": 13.1}, {"step": "HCN* → HCN(g)", "times": "2", "rev-vdW-DF2": [2.29, 2.29, -6.8, -2.6, 0.3], "r²SCAN+rVV10": [2.67, 2.67, -10.8, -5.9, -2.5], "optB88-vdW": [2.17, 2.17, -5.5, -1.6, 1.2], "RPBE": [1.47, 1.47, 1.9, 4.6, 6.4], "log10_prefactor": 17.5}, {"step": "CH* + H* → CH2*", "times": "1/3", "rev-vdW-DF2": [0.65, 0.69, 5.7, 7.0, 8.0], "r²SCAN+rVV10": [0.65, 0.7, 5.6, 6.9, 7.9], "optB88-vdW": [0.65, 0.71, 5.5, 6.9, 7.9], "RPBE": [0.62, 0.68, 5.8, 7.1, 8.1], "bonds_at_the_saddle": "C–H 1.50 Å", "log10_prefactor": 13.1}, {"step": "CH2* + H* → CH3*", "times": "1/3", "rev-vdW-DF2": [0.5, 6.8, 7.8, 8.6], "r²SCAN+rVV10": [0.19, 0.62, 5.5, 6.8, 7.7], "optB88-vdW": [0.01, 0.44, 7.4, 8.3, 9.0], "RPBE": [0.02, 0.45, 7.3, 8.2, 8.9], "bonds_at_the_saddle": "C–H 1.72 Å", "log10_prefactor": 12.2}, {"step": "Al* + CH3* → Al(CH3)*", "times": "1/3", "rev-vdW-DF2": [-0.53, 0.76, 5.1, 6.6, 7.6], "r²SCAN+rVV10": [-0.5, 0.88, 3.8, 5.5, 6.6], "optB88-vdW": [-0.64, 0.72, 5.5, 6.9, 7.8], "RPBE": [-0.96, 0.7, 5.8, 7.1, 8.0], "bonds_at_the_saddle": "Al–C 2.38 Å", "log10_prefactor": 13.2}, {"step": "2 C* → C2*", "times": "5/6", "rev-vdW-DF2": [0.5, 1.68, -4.3, -1.2, 1.0], "r²SCAN+rVV10": [0.77, 1.94, -7.0, -3.5, -1.0], "optB88-vdW": [0.38, 1.67, -4.2, -1.1, 1.1], "RPBE": [0.2, 1.73, -4.9, -1.7, 0.6], "bonds_at_the_saddle": "C–C 2.00 Å", "log10_prefactor": 13.6}, {"step": "2 H* → H2*, with no saddle by assumption", "times": "9/2", "note": "Many starts of H2* fell apart as they relaxed on the learned potential PET-MAD, so the simulation lets it split and rejoin with no saddle, beside any path that has one. DFT didn't test that.", "reaction_energy_eV": {"rev-vdW-DF2": 1.43, "r²SCAN+rVV10": 1.67, "optB88-vdW": 1.3, "RPBE": 1.2}}, {"step": "H2* → H2(g)", "times": "9/2", "rev-vdW-DF2": [0.04, 0.04, 11.6, 11.5, 11.4], "r²SCAN+rVV10": [0.04, 0.04, 11.7, 11.6, 11.5], "optB88-vdW": [0.05, 0.05, 11.5, 11.4, 11.3], "RPBE": [0.0, 0.0, 12.1, 11.9, 11.8], "log10_prefactor": 11.9}, {"step": "Co* → Co(s)", "note": "r²SCAN+rVV10's energy is left out, since the adatom's borrowed change with spin wouldn't cancel against the solid's own. That functional's simulation still uses it.", "reaction_energy_eV": {"rev-vdW-DF2": -0.96, "optB88-vdW": -0.91, "RPBE": -0.7}}, {"step": "Co(s) + Al* → CoAl(s)", "reaction_energy_eV": {"rev-vdW-DF2": -0.65, "r²SCAN+rVV10": -0.53, "optB88-vdW": -0.62, "RPBE": -0.77}}]}, {"dose": "Al(CH3)3", "sum": "Al(CH3)3(g) + 1/3 Al(CH3)* + 5/6 C2* → 4/3 Al* + 5/2 C2H4(g)", "steps": [{"step": "Al(CH3)3(g) → Al(CH3)3*", "rev-vdW-DF2": [-1.33, 0.0, 5.0, 4.9, 4.9], "r²SCAN+rVV10": [-1.7, 0.0, 5.0, 4.9, 4.9], "optB88-vdW": [-1.21, 0.0, 5.0, 4.9, 4.9], "RPBE": [-0.18, 0.0, 0.6, 0.4, 0.4]}, {"step": "Al(CH3)3* → Al(CH3)2* + CH3*, with no saddle by assumption", "note": "Many starts of Al(CH3)3* fell apart as they relaxed on the learned potential PET-MAD, so the simulation lets it split and rejoin with no saddle, beside any path that has one. DFT didn't test that.", "reaction_energy_eV": {"rev-vdW-DF2": -0.59, "r²SCAN+rVV10": -0.49, "optB88-vdW": -0.59, "RPBE": -0.69}}, {"step": "Al(CH3)2* → Al(CH3)* + CH3*", "note": "Its lowest proposed path had no saddle. Any further barrier is the height of a pose on that path over the lowest one.", "rev-vdW-DF2": [-0.71, 0.0, 13.0, 12.8, 12.6], "r²SCAN+rVV10": [-0.95, 0.0, 13.0, 13.1, 13.1], "optB88-vdW": [-0.56, 0.0, 12.2, 12.0, 11.9], "RPBE": [-0.51, 0.0, 11.5, 11.5, 11.5], "log10_prefactor": 12.8}, {"step": "Al(CH3)* → Al* + CH3*", "times": "4/3", "rev-vdW-DF2": [0.53, 1.29, -1.5, 0.8, 2.4], "r²SCAN+rVV10": [0.5, 1.38, -2.5, 0.0, 1.7], "optB88-vdW": [0.64, 1.37, -2.4, 0.1, 1.8], "RPBE": [0.96, 1.66, -5.5, -2.5, -0.4], "bonds_at_the_saddle": "Al–C 2.38 Å", "log10_prefactor": 12.1}, {"step": "CH3* → CH2* + H*", "times": "10/3", "rev-vdW-DF2": [0.39, 9.9, 10.5, 10.9], "r²SCAN+rVV10": [-0.19, 0.43, 9.5, 10.2, 10.6], "optB88-vdW": [-0.01, 0.43, 9.4, 10.1, 10.6], "RPBE": [-0.02, 0.44, 9.4, 10.1, 10.5], "bonds_at_the_saddle": "C–H 1.72 Å", "log10_prefactor": 13.9}, {"step": "CH2* → CH* + H*", "times": "10/3", "rev-vdW-DF2": [-0.65, 0.05, 12.9, 12.9, 12.9], "r²SCAN+rVV10": [-0.65, 0.06, 12.8, 12.8, 12.9], "optB88-vdW": [-0.65, 0.06, 12.7, 12.8, 12.8], "RPBE": [-0.62, 0.06, 12.8, 12.8, 12.9], "bonds_at_the_saddle": "C–H 1.50 Å", "log10_prefactor": 13.3}, {"step": "CH* → C* + H*", "times": "10/3", "values": "as above"}, {"step": "2 C* → C2*", "times": "5/3", "values": "as above"}, {"step": "C2* + H* → CHC*", "times": "5/2", "rev-vdW-DF2": [2.3, 4.2, 5.5], "r²SCAN+rVV10": [-0.32, 2.3, 4.2, 5.5], "optB88-vdW": [-0.27, 1.06, 1.8, 3.8, 5.2], "RPBE": [-0.35, 0.99, 2.5, 4.4, 5.7], "bonds_at_the_saddle": "C–H 1.62 Å", "log10_prefactor": 13.1}, {"step": "CHC* + H* → CH2C*", "times": "5/2", "rev-vdW-DF2": [0.02, 0.92, 3.8, 5.5, 6.7], "r²SCAN+rVV10": [0.06, 0.96, 3.3, 5.1, 6.4], "optB88-vdW": [0.0, 0.95, 3.4, 5.2, 6.5], "RPBE": [-0.16, 0.81, 4.9, 6.4, 7.5], "bonds_at_the_saddle": "C–H 1.48 Å", "log10_prefactor": 13.6}, {"step": "CH2C* + H* → CH2CH*", "times": "5/2", "rev-vdW-DF2": [0.51, 0.88, 3.4, 5.1, 6.2], "r²SCAN+rVV10": [0.62, 1.01, 2.1, 4.0, 5.3], "optB88-vdW": [0.47, 0.86, 3.6, 5.2, 6.4], "RPBE": [0.46, 0.91, 3.1, 4.8, 6.0], "bonds_at_the_saddle": "C–H 1.58 Å", "log10_prefactor": 12.8}, {"step": "CH2CH* + H* → C2H4*", "times": "5/2", "rev-vdW-DF2": [0.2, 0.5, 7.4, 8.4, 9.1], "r²SCAN+rVV10": [0.22, 0.52, 7.3, 8.3, 9.0], "optB88-vdW": [0.18, 0.52, 7.3, 8.3, 9.0], "RPBE": [0.16, 0.51, 7.4, 8.3, 9.0], "bonds_at_the_saddle": "C–H 1.70 Å", "log10_prefactor": 12.8}, {"step": "C2H4* → C2H4(g)", "times": "5/2", "rev-vdW-DF2": [1.4, 1.4, 2.4, 5.0, 6.7], "r²SCAN+rVV10": [1.69, 1.69, -0.7, 2.4, 4.5], "optB88-vdW": [1.25, 1.25, 4.0, 6.3, 7.8], "RPBE": [0.61, 0.61, 10.8, 11.9, 12.6], "log10_prefactor": 17.2}]}]}, "competing_reactions": {"fastest_steps_of_each_reactant_and_ligand": {"Co(Me-amd)2*": [{"step": "Co(Me-amd)2* → Co(Me-amd)* + Me-amd*", "values": "as above"}, {"step": "Co(Me-amd)2* → Co(CH3NC(CH3)NCH2)(Me-amd)* + H*", "rev-vdW-DF2": [-0.3, 0.55, 8.0, 8.8, 9.3], "r²SCAN+rVV10": [0.59, 7.6, 8.5, 9.1], "optB88-vdW": [-0.21, 6.9, 7.9, 8.6], "RPBE": [-0.6, 0.64, 7.0, 8.0, 8.7], "bonds_at_the_saddle": "C–H 1.48 Å", "log10_prefactor": 13.7}, {"step": "Co(Me-amd)2* + H* → Co(Me-amd)* + HMe-amd*", "note": "Its top is the highest of several saddles.", "rev-vdW-DF2": [0.52, 2.0, -10.1, -6.2, -3.4], "r²SCAN+rVV10": [-13.1, -8.6, -5.5], "optB88-vdW": [0.49, 1.92, -9.3, -5.5, -2.9], "RPBE": [0.13, 1.56, -5.5, -2.3, -0.2], "bonds_at_the_saddle": "Co–N 3.47 Å, N–H 1.03 Å", "log10_prefactor": 11.4}, {"step": "Co(Me-amd)2* → Co(Me-amd)2(g)", "rev-vdW-DF2": [3.69, 3.69, -14.2, -7.5, -2.8], "r²SCAN+rVV10": [3.92, 3.92, -16.6, -9.5, -4.6], "optB88-vdW": [3.6, 3.6, -13.3, -6.7, -2.2], "RPBE": [0.7, 0.7, 13.0, 13.1, 13.1], "log10_prefactor": 24.9}], "Al(CH3)3*": [{"step": "Al(CH3)3* → Al(CH3)2* + CH3*", "note": "Its top is the highest of several saddles.", "rev-vdW-DF2": [-0.59, 0.06, 11.9, 12.0, 12.0], "r²SCAN+rVV10": [-0.49, 0.08, 11.6, 11.8, 11.8], "optB88-vdW": [-0.59, 0.08, 11.6, 11.7, 11.8], "RPBE": [-0.69, 0.09, 11.5, 11.7, 11.8], "bonds_at_the_saddle": "Al–C 2.30 Å", "log10_prefactor": 12.5}, {"step": "Al(CH3)3* → Al(CH3)3(g)", "rev-vdW-DF2": [1.33, 1.33, 5.2, 7.5, 9.0], "r²SCAN+rVV10": [1.7, 1.7, 1.2, 4.2, 6.3], "optB88-vdW": [1.21, 1.21, 6.4, 8.5, 9.9], "RPBE": [0.18, 0.18, 13.0, 13.1, 13.1], "log10_prefactor": 19.1}], "Me-amd*": [{"step": "Me-amd* → CH3NC(CH3)NCH2* + H*", "values": "as above"}], "CH3*": [{"step": "CH3* → CH2* + H*", "values": "as above"}, {"step": "CH3* → CH3(g)", "rev-vdW-DF2": [2.3, 2.3, -7.2, -3.0, -0.2], "r²SCAN+rVV10": [2.32, 2.32, -7.3, -3.2, -0.3], "optB88-vdW": [2.18, 2.18, -5.8, -1.9, 0.8], "RPBE": [1.69, 1.69, -0.7, 2.3, 4.4], "log10_prefactor": 17.2}]}, "the_precursor_alone": {"about": "One dose and purge of the precursor on the clean face at 400 °C, in rev-vdW-DF2's simulation.", "gases_given_off_less_taken_up_per_nm2": {"H2(g)": 22, "HCN(g)": 8.9, "CH3CN(g)": 8.9, "Co(Me-amd)2(g)": -4.7, "C2H2(g)": 0.012}, "left_on_each_nm2": {"C2*": 4.4, "Al(Me-amd)*": 0.44, "Co*": 0.3}, "one_of_its_routes": "Co(Me-amd)2(g) → Co(s) + 2 CH3CN(g) + 2 HCN(g) + 5 H2(g) + C2*", "steps": [{"step": "Co(Me-amd)2(g) → Co(Me-amd)2*", "values": "as above"}, {"step": "Co(Me-amd)2* → Co(Me-amd)* + Me-amd*", "values": "as above"}, {"step": "Co(Me-amd)* → Co(CH3NC(CH3)NCH2)* + H*", "rev-vdW-DF2": [-0.75, 0.31, 10.8, 11.2, 11.5], "r²SCAN+rVV10": [-0.9, 0.25, 11.5, 11.8, 12.0], "optB88-vdW": [-0.58, 0.39, 9.9, 10.5, 10.9], "RPBE": [0.39, 10.0, 10.5, 10.9], "bonds_at_the_saddle": "C–H 1.45 Å", "log10_prefactor": 13.9}, {"step": "Co(CH3NC(CH3)NCH2)* → Co* + CH3NC(CH3)NCH2*", "rev-vdW-DF2": [0.04, 0.72, 4.8, 6.1, 7.1], "r²SCAN+rVV10": [0.3, 1.5, 3.4, 4.8], "optB88-vdW": [0.0, 0.62, 5.8, 7.0, 7.9], "RPBE": [0.35, 0.91, 2.6, 4.4, 5.7], "bonds_at_the_saddle": "Co–N 2.98 Å", "log10_prefactor": 12.4}, {"step": "Me-amd* → CH3NC(CH3)NCH2* + H*", "values": "as above"}, {"step": "CH3NC(CH3)NCH2* → CH3NC(CH3)NCH* + H*", "times": "2", "values": "as above"}, {"step": "CH3NC(CH3)NCH* → CH2NC(CH3)NCH* + H*", "times": "2", "values": "as above"}, {"step": "CH2NC(CH3)NCH* → CHNC(CH3)NCH* + H*", "times": "2", "values": "as above"}, {"step": "CHNC(CH3)NCH* → CHNC(CH3)NC* + H*", "times": "2", "values": "as above"}, {"step": "CHNC(CH3)NC* → CH3C(N)NC* + CH*", "times": "2", "values": "as above"}, {"step": "CH3C(N)NC* → CH3CN* + CN*", "times": "2", "values": "as above"}, {"step": "CH3CN* → CH3CN(g)", "times": "2", "values": "as above"}, {"step": "CH* → C* + H*", "times": "2", "values": "as above"}, {"step": "CN* + H* → HCN*", "times": "2", "values": "as above"}, {"step": "HCN* → HCN(g)", "times": "2", "values": "as above"}, {"step": "2 C* → C2*", "values": "as above"}, {"step": "2 H* → H2*, with no saddle by assumption", "times": "5", "values": "as above"}, {"step": "H2* → H2(g)", "times": "5", "values": "as above"}, {"step": "Co* → Co(s)", "values": "as above"}]}, "by_thermodynamics": {"about": "Each reactant's most favourable overall reaction by itself or with the film, whatever its rate, among the calculated solids and this network's gases, by rev-vdW-DF2's free energy at 300 °C.", "Co(Me-amd)2": {"reaction": "4 CoAl(s) + Co(Me-amd)2(g) → 4 AlN(s) + 5 Co(s) + 7/2 C(s) + 9/2 CH4(g)", "electronic energy, and free energy at 200, 300 and 400 °C with each gas at 1 bar, in eV": {"rev-vdW-DF2": [-11.4, -13.21, -13.5, -13.78], "r²SCAN+rVV10": [-12.93, -14.73, -15.03, -15.31], "optB88-vdW": [-12.29, -14.09, -14.39, -14.67], "RPBE": [-9.75, -11.55, -11.85, -12.13]}, "agreement": "The functionals agree on the sign at 300 °C, where they differ by up to 3.18 eV, or 23% of its mean size."}, "Al(CH3)3": {"reaction": "Al(CH3)3(g) → 1/4 Al4C3(s) + 9/4 CH4(g)", "electronic energy, and free energy at 200, 300 and 400 °C with each gas at 1 bar, in eV": {"rev-vdW-DF2": [-1.58, -1.92, -1.98, -2.05], "r²SCAN+rVV10": [-1.71, -2.04, -2.11, -2.17], "optB88-vdW": [-1.54, -1.87, -1.94, -2.01], "RPBE": [-1.28, -1.62, -1.69, -1.75]}, "agreement": "The functionals agree on the sign at 300 °C, where they differ by up to 0.42 eV, or 22% of its mean size."}}, "decomposition_in_the_gas": {"method": "Single points in Gaussian bases in our DFT code, on PBE0-D3(BJ) structures, for the single steps that a search with the learned potential OrbMol-v2 found likeliest. Saddles have transition-state theory's rates, and bonds that break without one a ceiling, from rejoining at every collision. The rates are for 10 Pa of the vapour in 100 Pa of N2, and are forward ones alone, so less is lost where the products rejoin. Surfaces, chains and routes of several steps aren't counted, and can be far faster. Against 5 measured rates of silanes' and aluminium alkyls' eliminations at high pressure, the rates were off by a mean factor of 18.1 in ωB97M-V, 19.8 in PBE0-D3(BJ) and 86.0 in r²SCAN-D4. As free-energy barriers, in ωB97M-V, 8 differences between them of over 0.2 eV (0.68 on average) were 29% off, and 100% had the right sign. So ωB97M-V missed our pass mark (tenfold, with differences under 50% off and 85% right in sign). No transition metal's rate was checked, nor the slowing at low pressure. These rates aren't in the simulation.", "Co(Me-amd)2": {"fastest_at_400_°C": "Co(Me-amd)2 → CoH(Me-amd) + CH3NC(CH3)NCH2", "log10 of a ceiling on the calculated channels' forward rate per second at 200, 300 and 400 °C": {"ωB97M-V": [-8.4, -3.3, 0.2], "PBE0-D3(BJ)": [-9.8, -4.4, -0.7], "r²SCAN-D4": [-8.3, -3.6, -0.1], "ωB97M(2)": [-9.2, -4.0, -0.3]}}, "Al(CH3)3": {"fastest_at_400_°C": "Al(CH3)3 → Al(CH3)2 + CH3", "log10 of a ceiling on the calculated channels' forward rate per second at 200, 300 and 400 °C": {"ωB97M-V": [-21.6, -14.8, -9.9], "PBE0-D3(BJ)": [-18.9, -12.6, -8.1], "r²SCAN-D4": [-17.6, -11.4, -7.1], "ωB97M(2)": [-21.1, -14.3, -9.6], "CCSD(T)": [-20.3, -13.7, -9.0]}}}}, "simulated_growth": {"about": "Simulated every 25 °C. Growth is the metal's atoms a nm² in the last cycle, and counts from 0.15. It's unlimited, as in chemical vapour deposition, if it's over 30 or if a dose of the precursor by itself still deposits over a quarter as much after 200 to 1,900 s of it, on the shared steps, which lack any traps or routes that this cycle's add. That deposit may then still be changing, by tenfold or more. What one reactant deposits otherwise is named at about that share, and etching is a net loss of the metal. Such rates assume an endless supply of gas. Self-limited growth needn't be saturated, since the cycle may clear the residues that stop a reactant by itself. A window is where growth is self-limited, the metal's share of the deposit is within 9 at.% of the film's, the precursor doesn't go on depositing with its residues, and no foreign solid is named. One is named only if it's favoured at the end of every dose (in unlimited growth, of the precursor's), among the elements and the incomplete set of compounds, nearly all binary, that were calculated. The face also has to hold over one atom a nm² of each of its foreign elements, even if only in whole ligands, so a solid may be favoured within a window too. Of several, the one that gains most for each of its atoms is named, though another may be more stable. All four functionals put every checked deposition from a halide, a carbonyl or RuO4 too far uphill, by about half of its enthalpy's mean size, so a lack of growth, or etching, may be false even where they agree.", "doubt": "The precursor's carbon has no sink in the model's main runs, so any that stays shuts the face, and limits the growth by assumption. A lack of deposition by the precursor alone, or a window's upper end, is therefore no sign that it's stable. In the other limit, if its carbon can also become graphite with no barrier, which may be too easy, the precursor alone first goes on depositing at 150 °C in rev-vdW-DF2. Only bare C atoms and chains become graphite, so any other fragments can jam the face, and delay that by over 100 K. Each functional takes free Co(Me-amd)2 at its own lowest spin, with 1 unpaired electron in rev-vdW-DF2, but 3 in r²SCAN+rVV10. On the face they all began from rev-vdW-DF2's spin, so one that favours another may bind it too weakly, by up to several tenths of an eV.", "rev-vdW-DF2": {"outcomes": {"50 to 225 °C": "no growth of CoAl, with solid C favoured", "250 °C": "no growth of CoAl, with solid C favoured; the co-reactant by itself, from the clean face, goes on depositing its own metal", "275 to 650 °C": "the cycles deposit an excess of the co-reactant's metal, with solid C favoured; the co-reactant by itself, from the clean face, goes on depositing its own metal"}, "°C": [100, 150, 200, 250, 300, 350, 400], "Co in a cycle": [0, 0, 0, 0, 0, 0, 0], "Al in a cycle": [0, 0, 0.068, 0.37, 2.7, 16, 58], "Co from the precursor alone, with no sink for its carbon": [0, 0.0088, 0, 0, 0, 0, 0], "Co from the precursor alone, if its residues can form solids, and its carbon graphite, with no barrier": [0, 0.3, 5.3, 55, 220, 500, 1000], "atoms from Al(CH3)3 alone, in one dose after a long exposure of the clean face": [0, 0, 0.02, 0.31, 2.7, 16, 60], "still_changing_in_the_last_cycle": "125 and 200 °C", "C left in broken ligands by its first dose": [12, 12, 7.0, 8.9, 8.9, 8.9, 8.9], "at_250_°C_where_the_cycles_give_no_growth": {"left_on_each_nm2": {"Al*": 14, "Al(CH3)*": 7.1, "C2*": 2.7, "CHC*": 2.2}, "most_limiting_step": "C2H2* → C2H2(g), in the dose and purge of Al(CH3)3. Its barrier on the bare face is 3.06 eV. Made ten times faster both ways, it raises the growth a few cycles later from 3e-05 to 0.0012, the most of 26 tried that pile up no residue. Over the last 20 of 200 more cycles the mean growth is 0.0012 with that haste, and 3e-05 without."}}, "r²SCAN+rVV10": {"outcomes": {"50 to 275 °C": "no growth of CoAl, with solid C favoured", "300 °C": "no growth of CoAl, with solid C favoured; the co-reactant by itself, from the clean face, goes on depositing its own metal", "325 to 650 °C": "the cycles deposit an excess of the co-reactant's metal, with solid C favoured; the co-reactant by itself, from the clean face, goes on depositing its own metal"}, "°C": [100, 150, 200, 250, 300, 350, 400], "Co in a cycle": [0, 0, 0, 0, 0, 0, 0], "Al in a cycle": [0, 0.012, 0, 0.057, 0.52, 4.1, 26], "Co from the precursor alone, with no sink for its carbon": [0, 0, 0.017, 0, 0, 0, 0], "Co from the precursor alone, if its residues can form solids, and its carbon graphite, with no barrier": [0.0058, 0.0062, 6.3, 17], "atoms from Al(CH3)3 alone, in one dose after a long exposure of the clean face": [0, 0, 0, 0.026, 0.44, 4.0, 27], "C left in broken ligands by its first dose": [11, 11, 7.7, 6.6, 6.7, 7.5, 8.3], "at_300_°C_where_the_cycles_give_no_growth": {"left_on_each_nm2": {"Al*": 14, "Al(CH3)*": 7.6, "C2H2*": 3.4}}}, "optB88-vdW": {"outcomes": {"50 to 250 °C": "no growth of CoAl, with solid C favoured", "275 to 325 °C": "no growth of CoAl, with solid C favoured; the co-reactant by itself, from the clean face, goes on depositing its own metal", "350 to 650 °C": "the cycles deposit an excess of the co-reactant's metal, with solid C favoured; the co-reactant by itself, from the clean face, goes on depositing its own metal"}, "°C": [100, 150, 200, 250, 300, 350, 400], "Co in a cycle": [0.018, 0, 0, 0, 0, 0, 0], "Al in a cycle": [0, 0, 0.042, 0.063, 0.49, 1.1, 6.8], "Co from the precursor alone, with no sink for its carbon": [0.0088, 0, 0, 0, 0, 0, 0], "Co from the precursor alone, if its residues can form solids, and its carbon graphite, with no barrier": [0.018, 0.79, 20, 140, 400, 840, 1600], "atoms from Al(CH3)3 alone, in one dose after a long exposure of the clean face": [0, 0, 0.024, 0.049, 0.45, 2.7, 11], "still_changing_in_the_last_cycle": "100, 150, 200 to 225 and 350 to 475 °C", "C left in broken ligands by its first dose": [12, 7.8, 8.7, 8.9, 8.9, 8.9, 8.9], "at_325_°C_where_the_cycles_give_no_growth": {"left_on_each_nm2": {"Al*": 14, "C2*": 4.4, "Al(Me-amd)*": 2.6, "Al(CH3)*": 1.2}, "most_limiting_step": "C2H2* → C2H2(g), in the dose and purge of Al(CH3)3. Its barrier on the bare face is 2.90 eV. Made ten times faster both ways, it raises the growth a few cycles later from 1.7e-05 to 0.0095, the most of 31 tried that pile up no residue. Over the last 20 of 200 more cycles the mean growth is 0.0098 with that haste, and 1.5e-05 without."}}, "RPBE": {"outcomes": {"50 to 275 °C": "no growth of CoAl, with solid C favoured", "300 to 325 °C": "no growth of CoAl, with solid C favoured; the co-reactant by itself, from the clean face, goes on depositing its own metal", "350 to 650 °C": "the cycles deposit an excess of the co-reactant's metal, with solid C favoured; the co-reactant by itself, from the clean face, goes on depositing its own metal"}, "°C": [100, 150, 200, 250, 300, 350, 400], "Co in a cycle": [0, 0, 0, 0, 0, 0, 0], "Al in a cycle": [0, 0, 0, 0, 0.27, 2.6, 9.0], "Co from the precursor alone, with no sink for its carbon": [0, 0, 0, 0, 0, 0, 0], "Co from the precursor alone, if its residues can form solids, and its carbon graphite, with no barrier": [0.0059, 0.0061, 0, 0, 0, 0, 0], "atoms from Al(CH3)3 alone, in one dose after a long exposure of the clean face": [0, 0, 0, 0, 0.23, 2.4, 8.9], "C left in broken ligands by its first dose": [1.9, 0.23, 0.06, 0.021, 0.009, 0, 0], "at_325_°C_where_the_cycles_give_no_growth": {"left_on_each_nm2": {"Al*": 13, "Al(CH3)*": 6.3, "C2*": 4.2, "C*": 0.16}}}, "rev-vdW-DF2, if every adsorbate crowds every other": {"50 to 350 °C": "no growth of CoAl, with solid C favoured", "375 to 650 °C": "no growth of CoAl"}}, "one_simulated_cycle": {"about": "Cycle 100 of rev-vdW-DF2's simulation at 400 °C, on each nm². Only the largest amounts are given.", "doses": [{"dose": "Co(Me-amd)2", "gases_given_off_less_taken_up": {"H2(g)": 0.017, "C2H2(g)": 0.0071}, "left_after_its_purge": {"Al*": 14, "Al(CH3)*": 6.2, "C2*": 4.7, "Al(Me-amd)*": 0.2}, "change_in_solids": {}}, {"dose": "Al(CH3)3", "gases_given_off_less_taken_up": {"H2(g)": 170, "C2H2(g)": 87, "Al(CH3)3(g)": -58, "C2H4(g)": 0.033}, "left_after_its_purge": {"Al*": 14, "Al(CH3)*": 6.2, "C2*": 4.7, "Al(Me-amd)*": 0.2}, "change_in_solids": {"Al(s)": 58}}]}, "simulated_window_up_to_400_°C": {"rev-vdW-DF2": "none", "r²SCAN+rVV10": "none", "optB88-vdW": "none", "RPBE": "none", "agreement": "No functional has one.", "rev-vdW-DF2, if every adsorbate crowds every other": "none"}}